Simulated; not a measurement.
{"formula": "Y3ScGe2C", "space_group": "Immm", "property": "plasma frequency and Fermi velocity", "method": {"name": "r²SCAN", "program": "The DFT code and BoltzTraP2 26.3.1", "known_error": "In our tests on 28 metals, its plasma frequencies missed the measured ones by 13% in the median and were mostly too high, most of all in the magnets Fe and FeSn, at 1.7 and 2.6 times the measured."}, "notes": ["BoltzTraP2 interpolated the bands from 1571 irreducible k-points. The sums over the Fermi surface are at 300 K, without spin–orbit coupling. The plasma frequency is Drude's, unscreened. All electrons are taken to have one mean free path λ, which isn't calculated. Correlations that make electrons heavier are left out."], "caution": "Some of these results are doubtful; see the notes after them.", "values": {"plasma_frequency_eV": 1.25, "rms_fermi_velocity_1e5_m_per_s": 4.45, "resistivity_times_mean_free_path_1e-16_ohm_m2": 152, "lowest_plasma_frequency_eV": 1.1, "highest_plasma_frequency_eV": 1.44, "resistivity_times_mean_free_path_along_best_axis_1e-16_ohm_m2": 131, "resistivity_times_mean_free_path_along_worst_axis_1e-16_ohm_m2": 174}, "structure": {"cell": {"a": 4.434, "b": 4.639, "c": 15.172}, "sites": [["Y", "2a", 0, 0, 0], ["Y", "4j", 0.5, 0, 0.3334], ["Sc", "2c", 0.5, 0.5, 0], ["Ge", "4j", 0.5, 0, 0.1367], ["C", "2d", 0.5, 0, 0.5]], "relaxed_in": "r²SCAN", "starting_structure": "a calculated one from the Alexandria database"}, "ground_state": {"method": "r²SCAN", "program": "dft", "energy_above_hull_meV_per_atom": 33, "magnetic_order": "none"}, "notes_on_the_results": {"notes": ["The plasma frequency is 1.44 eV along c, 1.19 along a and 1.10 along b, with a root mean square of 1.25. On their own k-mesh, these sums have 0.067 states per eV and atom at the Fermi level.", "The resistivity times λ is 131 × 10⁻¹⁶ Ω m² along c, 156 along a and 174 along b, with a harmonic mean of 152.", "In this method it has few carriers, whose number rests on a slight overlap of the bands, so these figures are only rough."]}, "run_times": {"this_property": ["r²SCAN single point with band energies (7 atoms, 288 k-points, bands at 93 k-points): 14 s on 4 vCPUs (AMD EPYC).", "r²SCAN single point with band energies, 6 runs (7 atoms, 288 k-points): from 8 s (bands at 249 k-points) to 20 s (bands at 1,571 k-points) on 16 vCPUs (AMD EPYC), summing to 70 s.", "BoltzTraP2, band interpolation and Boltzmann transport, 4 runs (7 atoms, 6 bands): from 3 s (93 irreducible k-points) to 17 s (1,571 irreducible k-points) on 4 vCPUs (AMD EPYC), summing to 29 s.", "Together these used 22 vCPU-minutes."]}}